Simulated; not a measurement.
{"film": "amorphous In–Sn–Zn oxide (In:Sn:Zn = 1:1:1)", "defect": "one added H", "series": "Added H atoms in amorphous In–Sn–Zn oxide (In:Sn:Zn = 1:1:1), from site to site", "method": "Plane-wave PAW DFT in our DFT code, at the one k-point (¼, ¼, ¼) and at the film's own fixed lattice. r²SCAN found the structures, with the middle of a smooth cutoff at 330 eV in the searches and then at 540 eV. HSE06, DD-PBE0 and HISS are single points at those structures, at 510 eV. DD-PBE0 has 1/ε∞ = 0.256 of exact exchange, by the film's calculated ε∞, and HISS is a double range-separated hybrid. An even number of electrons was relaxed without spin, and then tested for a lower magnetic state in r²SCAN, but in the hybrids only at saddles with a narrow gap. \"HSE06, relaxed\" is no single point, but has each structure converged again in HSE06. At each charge DFT relaxed starting structures about the site, and for a full shell that stayed there a learned potential proposed more. The lowest form at the site was taken, which needn't be the lowest in the cell. Where hops were searched, it then settled, step by step, into any lower minimum that it reaches with its electrons kept, either over less than 0.2 eV or, if that minimum is no hop away, by a way no higher than its lowest hop. Values are for the settled form unless they say otherwise. H was searched throughout one sphere, of radius 3.5 Å about an O, so its forms lie at different places. At +1 it's a hydroxyl. At −1 it was searched as H⁻ on metal, and separately as a hydroxyl beside two electrons that metals trap within 4.2 Å of the H, and a level takes the lower of those in each method unless it says otherwise. That second search mostly began by drawing two metals together as the O between them made way, or by making room for a lone pair on any Sn, Sb or Ge. It had no learned potential, hops or settling, so how fast its form arises is unknown, and charge 0 wasn't started from it. A formation energy has the Fermi level at the conduction edge, counts O from ½O₂ and H from ½H₂ at rest, and has Kumagai and Oba's correction for a charge's images. A level (q/q′) is the Fermi level at which those charges tie. Levels are counted from the same method's conduction edge in the perfect cell, with its atoms at rest, so a negative one is in the gap and a positive one in the band. That edge is at Γ, from a 2×2×2 mesh. Electrons that spread over more than a quarter of the atoms are the band's, and give no value. Atoms' shares and charges, lengths and harmonic wavenumbers are r²SCAN's. A free energy adds the ideal gas and three modes for each atom that comes or goes, and no other change in the film's vibrations or edges. To see whether the glass itself had relaxed, each full shell's form was undone, with any missing O put back in the best of up to 25 holes. A form one hop away wasn't, and may include such a gain. It's the end of one of the lowest few hops, and others may end lower. A metal counts as bonded to O and to H within 2.65 and 2.45 Å for In, 2.6 and 2.35 Å for Sn and 2.5 and 2.25 Å for Zn. A bond to O is broken or made if it passes that by 0.15 Å on both sides. Coordinates are in Å from the O, the vacant site, the H or the middle of two H.", "film's_making": "The film is modelled by 6 cubic and periodic cells of 150 atoms, with no surface and no hydrogen of their own. They're fully oxidised (In at +3, Sn at +4, Zn at +2), so no cation dopes them, and they have no carriers. A learned potential cooled each from a melt, at 30 K/ps from 1,900 to 700 K, at no pressure. Its cations began mixed at random, and cells so small can't show whether they would separate. 1 more of this film's cells was dropped for beginning to crystallise. r²SCAN relaxed the cells to zero pressure, though a cube keeps a shear stress, mostly of 1 to 2 GPa, and aged them: it put a vacancy (neutral, and +2) or a proton at each O, or a hydride beside each metal atom, relaxed, undid that and relaxed again, and kept forms that were over 0.04 eV lower with no O–O or metal–metal bond. A wider search can still find lower ones. A sputtered or ALD film isn't made so, and its structure may differ.", "known_errors": "A random sample of defects was repeated, across some tens of amorphous oxides of In or Sn with various other cations. At the same structures, 34 r²SCAN levels differed in VASP by 0.03 eV, and 70 formation energies by 0.05 (root mean squares; 2 and 4% of the gap). From each method's conduction edge, 136 levels lay on average 0.53 eV higher in r²SCAN than in the RPA with G₀W₀'s edge, and 0.38 higher in HSE06 (20 and 14% of G₀W₀'s gap). DD-PBE0's and HISS's differed from the RPA's by 2 and 4% of it (root mean squares), though their gaps are 19 and 23% wider. None of those was a one-electron level, or that of a hydroxyl's own search. At 16 sites in ten oxides with other cations than In, Ga and Zn, about 50% more starts were added to r²SCAN's search for a hydroxyl at −1. Fourteen kept their energy within 0.05 eV. One came out 0.09 eV higher, and one 0.74 lower, which lowers its level by about a third of r²SCAN's gap. The following tests are of the same methods in amorphous In–Ga–Zn oxides. At 34 sites r²SCAN's search was repeated with twice the effort and another seed. Of their 60 forms, 49 kept their energy within 0.05 eV. Seven came out lower, by up to 0.4 eV (about 30% of r²SCAN's gap), and four higher, by up to 0.75. Forms in five compositions were relaxed again in cells eight times as large, in r²SCAN at the lower cutoff and with no new search. Some bare vacancies then gave their electrons to the band, and fell by 0.4 to 1.5 eV (30% of r²SCAN's gap or more), so the small cell can hold forms that a film wouldn't. They were all three neutral ones whose filled level lay within 0.3 eV of the conduction edge, three of 13 from there to 0.7, and seven of nine at +1 within 0.6, but none of 13 deeper forms. With electrons kept at the defect, 39 levels moved by 0.05 eV (root mean square; 4% of that gap), and 81 formation energies by 0.06, but 20 others, in which more than five atoms move over 0.5 Å, by 0.18 (15%). Those tests were made before the hydroxyl was searched at −1. With about twice the starts its energy stayed within 0.05 eV at 17 of 24 sites, fell at six, by up to 0.3 eV (about 25% of r²SCAN's gap), and rose at one, by 0.4. A site then also starts from the whole cell's other minima, which lowered about one in eight, by a median of 0.3 eV and up to 1.2. Others may be missed by as much. In cells eight times as large, 20 forms with two electrons trapped beside one H were relaxed again too. Five of the nine whose filled level lay over r²SCAN's conduction edge or within 0.3 eV of it gave them to the band, but none of 11 deeper ones. With their electrons kept, their levels moved by 0.05 eV (root mean square; 3% of r²SCAN's gap). With the hydroxyl, 13 r²SCAN levels differed in VASP by 0.02 eV (2% of the gap), and 11 lay on average 0.57 eV over the RPA's, HSE06's 0.36 over, DD-PBE0's 0.04 under and HISS's 0.06 over (19, 12, 1 and 2% of G₀W₀'s gap). The correction for images puts its whole charge at the H, which by a model of two point charges lowers its level by about 0.02 eV.", "lab_check": "Nothing that this method gives for defects in this film has been checked against measurements. Against six measured amorphous oxides with Sn or Mg, HSE06's gaps were on average 31% too narrow, and HISS's and DD-PBE0's 12 and 15% off (root mean squares). What follows is of the same method in oxides of In, Ga and Zn alone. We found no measured thermodynamic level or formation energy of this defect in an amorphous film, so those and their trends with composition are unchecked. r²SCAN and HSE06 make H a shallow donor in crystalline ZnO, In₂O₃ and β-Ga₂O₃, as H or muonium is observed to be, while DD-PBE0 and HISS put its (+1/−1) level 0.3 eV under β-Ga₂O₃'s conduction edge. In dense amorphous InGaZnO₄ each method makes the lowest H⁺ stabler than the lowest H⁻ up to the conduction edge, in all eight cells, and in HSE06 no neutral atom was stable at any of 58 sites, as measured carriers and muons imply. A hydroxyl beside two trapped electrons, which was searched after that check, is stabler than the cell's lowest H⁺ at the edge in one of them in DD-PBE0 and HISS, and in none in r²SCAN or HSE06. With no bar set, H⁻'s filled level there (at the 50 or so sites where it stood out from the valence band) was on average 27% shallower in HSE06 than a measured state that grows with H but may be OH's, and 3 to 6% deeper in HISS and DD-PBE0. Five of hydrogen's harmonic wavenumbers in crystalline ZnO and In₂O₃ were 5.3% from measured ones in r²SCAN (root mean square, with the stretches' anharmonicity taken out), which just misses our bar of 5%. HSE06's gap of amorphous InGaZnO₄ is 21% under measured ones, and DD-PBE0's and HISS's are 8 to 9% over.", "cell": {"atoms": "In20 Sn20 Zn20 O90", "side_Å": 12.36, "film's_density_g/cm³": 6.49}, "site": "cell 3, site 132, an O that was chosen at random, apart from its cell's others", "cell's_gap_eV": {"r²SCAN": 1.15, "HSE06": 2.19, "DD-PBE0": 2.94, "HISS": 3.1, "HSE06, relaxed": 2.28}, "calculated_static_permittivity_in_the_correction": 15.0, "charges": [{"charge": "+1", "starting_structures": "60, of which 14 went to another place or bonding", "hydrogen_is": "a hydroxyl", "hydrogen": [{"nearest_O_Å": 0.974, "next_O_Å": 1.93, "between_those_O_Å": 2.69, "nearest_O's_metals": "In at 2.15 Å (5 O), In at 2.17 Å (6 O)", "Bader_charge_e": 0.6}], "from_the_chosen_site_Å": 2.11, "film's_change": {"furthest_move": "Sn by 1.01 Å", "move_over_0.5_Å": "1 Sn and 2 O", "bonds_broken": "2 Sn–O and 1 Zn–O", "bonds_made": "2 Sn–O and 1 Zn–O"}, "atoms_within_3.5_Å_xyz": "H 0.00 0.00 0.00; O -0.30 -0.04 0.92; O 1.72 -0.28 -0.84; O -0.56 -1.92 -1.33; In 0.52 -1.89 1.64; In -2.44 0.32 0.85; O 0.58 2.26 -1.40; Sn 2.64 0.64 0.73; O -2.48 0.43 -1.27; Zn -0.16 2.30 1.98; Sn 1.53 -2.21 -1.64; O 1.73 2.32 1.34; In 1.39 0.84 -2.75; O -1.87 2.36 1.11; O 2.21 -0.71 2.32; Sn -1.83 -0.98 -2.69; O -0.75 0.62 -3.30; In -1.51 2.40 -1.98", "H's_wavenumbers_cm⁻¹": [3579, 981, 728], "formation_energy_eV": {"r²SCAN": -1.06, "HSE06": -1.01, "DD-PBE0": -0.69, "HISS": -0.72, "HSE06, relaxed": -0.97}, "of_which_the_images'_correction_in_r²SCAN_eV": 0.09, "a_lower_form_one_hop_away": {"hop": "the proton moves to another O", "barrier_in_r²SCAN_eV": 0.67, "formation_energy_eV": {"r²SCAN": -1.19, "HSE06": -1.02, "DD-PBE0": -0.69, "HISS": -0.59, "HSE06, relaxed": -0.97}}, "to_add_for_a_free_energy_eV": {"for its H, against 0.05 bar of H₂": {"100 °C": 0.44}}}, {"charge": "0", "searched_without": "any start from the hydroxyl beside trapped electrons, which with one electron may be a form too, and the lowest", "starting_structures": "2, of which 2 gave electrons to the conduction band", "no_form": "r²SCAN found none here, and the hybrids weren't tried."}, {"charge": "−1", "searched_as": "H⁻ on metal", "starting_structures": "45, of which 20 gave electrons to the conduction band and 8 went to another place or bonding", "hydrogen_is": "H on metal", "hydrogen": [{"nearest_O_Å": 2.335, "its_metals": "In at 1.69 Å (4 O), In at 2.31 Å (6 O)", "Bader_charge_e": -0.32}], "from_the_chosen_site_Å": 3.43, "film's_change": {"furthest_move": "O by 0.53 Å", "move_over_0.5_Å": "1 O", "bonds_broken": "1 In–O"}, "atoms_within_3.5_Å_xyz": "H 0.00 0.00 0.00; In -0.68 0.82 -1.31; In -1.28 -1.24 1.47; O 0.87 -1.45 1.61; O -0.93 0.78 2.05; O 2.27 0.61 -0.56; O -1.91 -1.54 -0.55; O 0.16 -1.03 -2.59; O 0.16 2.76 -0.45; Sn 2.75 -0.65 1.08; Zn 0.71 0.86 2.93; O -2.76 0.96 -1.46; In 2.37 -0.89 -2.14; O 2.72 -2.05 -0.36; Sn 2.14 2.65 -0.39; Sn -0.95 -2.64 -2.01", "H's_wavenumbers_cm⁻¹": [1879, 799, 612], "highest_filled_Kohn–Sham_level_with_over_8%_on_H,_where_near_or_over_the_valence_edge_eV": {"r²SCAN": -0.66, "HSE06": -1.46, "DD-PBE0": -2.2, "HISS": -2.26, "HSE06, relaxed": -1.53}, "formation_energy_eV": {"r²SCAN": 2.06, "HSE06": 1.86, "DD-PBE0": 1.52, "HISS": 1.37, "HSE06, relaxed": 1.82}, "of_which_the_images'_correction_in_r²SCAN_eV": 0.11, "a_lower_form_one_hop_away": {"hop": "H moves among the metals", "barrier_in_r²SCAN_eV": 0.78, "formation_energy_eV": {"r²SCAN": 1.32, "HSE06": 1.22, "DD-PBE0": 0.88, "HISS": 0.77, "HSE06, relaxed": 1.18}}, "to_add_for_a_free_energy_eV": {"for its H, against 0.05 bar of H₂": {"100 °C": 0.32, "250 °C": 0.44}}}, {"charge": "−1", "searched_as": "a hydroxyl beside two trapped electrons", "starting_structures": "141, of which 106 gave electrons to the conduction band, 12 went to another place or bonding and 3 trapped their charge elsewhere in the film", "hydrogen_is": "a hydroxyl", "hydrogen": [{"nearest_O_Å": 1.047, "next_O_Å": 1.48, "between_those_O_Å": 2.51, "nearest_O's_metals": "Sn at 2.15 Å (6 O), Sn at 2.31 Å (6 O), Sn at 2.33 Å (6 O)", "Bader_charge_e": 0.63}], "trapped_electrons": {"of_the_highest_filled_level": "Sn with 3 O has 32% (and gains 1.05 e)"}, "from_the_chosen_site_Å": 2.41, "film's_change": {"furthest_move": "Zn by 1.46 Å", "move_over_0.5_Å": "1 Zn and 5 O", "bonds_broken": "1 In–O, 2 Sn–O and 2 Zn–O", "bonds_made": "1 Sn–O and 2 Zn–O"}, "atoms_within_3.5_Å_xyz": "H 0.00 0.00 0.00; O -0.10 -0.70 -0.77; O 0.14 0.77 1.25; O 2.26 0.79 -0.54; Sn -1.43 0.23 -2.19; O -1.95 1.63 -0.72; In 1.02 -0.94 2.27; Sn 2.16 -1.10 -1.16; Sn -1.70 -2.08 0.15; In -1.84 1.55 1.44; O -0.26 -2.40 1.49; Sn 1.84 2.02 1.06; O -2.54 -0.68 1.38; O 2.25 -2.07 0.75; O -2.70 -1.27 -1.40; O -0.28 1.76 -2.85", "H's_wavenumbers_cm⁻¹": [2194, 1343, 1227], "trapped_electrons'_Kohn–Sham_level_eV": {"r²SCAN": -0.33, "HSE06": -0.94, "DD-PBE0": -1.65, "HISS": -1.53, "HSE06, relaxed": -1.0}, "formation_energy_eV": {"r²SCAN": 0.43, "HSE06": 0.08, "DD-PBE0": -0.25, "HISS": -0.41, "HSE06, relaxed": 0.03}, "of_which_the_images'_correction_in_r²SCAN_eV": 0.03, "relaxed_at_+1,_in_r²SCAN_at_the_lower_cutoff": {"over_the_form_given_at_+1_eV": 0.79, "film's_furthest_atom_from_its_first_place_Å": 1.41}}], "level_(+1/−1)_from_the_conduction_edge_eV": {"r²SCAN": 0.75, "HSE06": 0.54, "DD-PBE0": 0.22, "HISS": 0.16, "HSE06, relaxed": 0.5}, "that_level_with_each_form_at_−1_eV": {"searched as H⁻ on metal": {"r²SCAN": 1.56, "HSE06": 1.44, "DD-PBE0": 1.11, "HISS": 1.05, "HSE06, relaxed": 1.4}, "searched as a hydroxyl beside two trapped electrons": {"r²SCAN": 0.75, "HSE06": 0.54, "DD-PBE0": 0.22, "HISS": 0.16, "HSE06, relaxed": 0.5}}, "that_level_with_the_lower_forms_one_hop_away_eV": {"r²SCAN": 0.81, "HSE06": 0.55, "DD-PBE0": 0.22, "HISS": 0.09, "HSE06, relaxed": 0.5}, "stable_charge_at_the_conduction_edge,_before_any_hop": {"r²SCAN": "+1", "HSE06": "+1", "DD-PBE0": "+1", "HISS": "+1", "HSE06, relaxed": "+1"}, "those_methods_agree_on_it": true, "notes": ["In the second form at −1, the film doesn't go back once the defect is undone, but in r²SCAN stays 0.56 eV over where it began."], "note_on_the_runs": "A run of rough relaxations has up to four, with the time of all and the steps of the longest.", "run_times": ["rough r²SCAN relaxations of a search, in our DFT code, 71 runs (150 to 151 atoms): 71 to 1,646 s each on 4 vCPUs (AMD EPYC, Intel Xeon).", "relaxations with a learned potential, and not DFT, 2 runs (151 atoms): 7 s each on one shared H100.", "r²SCAN relaxation and single point, in our DFT code, 5 runs (150 to 151 atoms): 156 to 538 s each on 8 vCPUs (AMD EPYC, Intel Xeon).", "single points in HSE06, DD-PBE0, HISS, with the search for lower states, in our DFT code, 2 runs (151 atoms): 635 to 703 s each on 16 vCPUs (AMD EPYC, Intel Xeon).", "HSE06 relaxation and single point, in our DFT code, 2 runs (151 atoms): 432 to 714 s each on 16 vCPUs (Intel Xeon).", "r²SCAN force constants by finite differences, in our DFT code, 3 runs (151 atoms): 172 to 595 s each on 8 vCPUs (AMD EPYC, Intel Xeon).", "the molecule H₂ in each method, in our DFT code (2 atoms): 73 s on one H200.", "single points in HSE06, DD-PBE0, HISS, with the search for lower states, in our DFT code, 2 runs (150 to 151 atoms): 39 to 46 s each on one H100.", "HSE06 relaxation and single point, in our DFT code, 2 runs (150 to 151 atoms): 26 to 34 s each on one H100.", "single points in r²SCAN, HSE06, DD-PBE0, HISS, with the search for lower states, in our DFT code (150 atoms): 4,031 s on 32 vCPUs (Intel Xeon).", "single points in HSE06, with the search for lower states, in our DFT code (150 atoms): 1,138 s on 32 vCPUs (Intel Xeon)."]}